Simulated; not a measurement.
{"formula": "Mn2ZnAs2", "space_group": "P-3m1", "property": "a calculation that gave no result", "of": "relaxed structure and ground state", "method": {"name": "OFR2", "program": "VASP 6.6.1", "in_general": "The crystal is relaxed with density functional theory in VASP, a plane-wave PAW code, using OFR2, a meta-GGA functional that takes the density's Laplacian in place of the orbitals' kinetic energy, with spin. DFT starts from a learned potential's guess (PET-MAD or PET-OMat) where that lies near the starting structure, and from the starting structure too where the guess goes far. A few collinear magnetic orders are tried wherever a moment survives, and the relaxation keeps the starting symmetry unless such an order lowers it. All this is at 0 K, for perfectly ordered crystals, without zero-point energy, spin–orbit coupling, a Hubbard U or long-range dispersion forces. VASP gives the energies, forces and stresses, and our own optimiser moves the atoms and the cell, with the stress corrected for the finite cutoff. In our tests 14 of 17 magnets with up to four atoms gave a result, for 4 to 38 core-hours each, and most larger ones hadn't after three hours on 16 CPUs. Its stress missed its energy's slope by enough to move the volumes of elemental H, Mn and Fe by 4 to 5%, and its forces on Zr were noisy by up to 0.08 eV/Å. Two elements that it doesn't take here converged in it to energies that seem too low by over 0.1 eV per atom, and a compound could do the same.", "caveats": ["This follows a structure of 1991, with all the Zn in octahedra. The real crystal may have Zn and Mn mixed."]}, "notes": ["Its times may leave out other runs that it had begun."], "structure": {"relaxed_in": null, "starting_structure": "a calculated one from the Materials Project", "before_relaxation": {"space_group": "P-3m1", "cell": {"a": 3.958, "c": 6.418}, "sites": [["Mn", "2d", "1/3", "2/3", 0.3775], ["Zn", "1a", 0, 0, 0], ["As", "2d", "1/3", "2/3", 0.7563]]}}, "notes_on_the_results": {"notes": ["The electrons settled in another state when the bands were calculated."]}, "run_times": {"this_calculation": ["The learned potential PET-OMat, first guess at the structure, which DFT may not use (5 atoms): 8 s on 4 vCPUs (AMD EPYC).", "VASP, OFR2 single point, 7 runs (5 atoms, light settings): from 64 s (320 k-points) to 21 min (8×8×8 k-mesh, spin-polarised) on 4 vCPUs, summing to 40 min.", "VASP, OFR2 single point, 10 runs (spin-polarised): from 4.3 min (10 atoms, 192 k-points, light settings) to 44 min (5 atoms, 864 k-points) on 16 vCPUs, summing to 2.4 h.", "VASP, OFR2 single point, 2 runs (20 atoms, 216 k-points, spin-polarised): 2.9 to 3.4 h each on 32 vCPUs (AMD EPYC).", "The learned potential PET-OMat, finite-difference Hessian to precondition DFT's relaxation, 6 runs: from 7 s (5 atoms) to 11 s (20 atoms) on 4 vCPUs, summing to 56 s.", "VASP, OFR2 relaxation (5 atoms, 288 k-points, spin-polarised, 6 steps): 34 min on 16 vCPUs (AMD EPYC).", "VASP, OFR2 relaxation, with its SCF unconverged, 6 runs (5 atoms, spin-polarised): from 33 min to 80 min (both of those: 288 k-points) on 16 vCPUs, summing to 5.4 h.", "VASP, OFR2 relaxation, with its SCF unconverged, 2 runs (20 atoms, 72 k-points, spin-polarised): 3.0 to 3.9 h each on 32 vCPUs (Intel Xeon).", "VASP, check of an input that wasn't run, unfinished, 3 runs: 2 to 3 s each on 16 vCPUs, summing to 7 s.", "VASP, check of an input that wasn't run, unfinished, 2 runs: 1 to 2 s each on 32 vCPUs.", "VASP, OFR2 relaxation, unfinished (20 atoms, 72 k-points, spin-polarised): 10 h on 32 vCPUs (AMD EPYC).", "VASP, OFR2 single point, with its SCF unconverged (20 atoms, 216 k-points, spin-polarised): 9.7 h on 32 vCPUs (Intel Xeon).", "VASP, OFR2 single point with band energies, 3 runs (5 atoms, 864 k-points, bands at 161 k-points, spin-polarised): 5.3 to 8.9 min each on 16 vCPUs (AMD EPYC), summing to 20 min.", "Together these used 1193 vCPU-hours."]}}